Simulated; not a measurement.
{"formula": "LaFeO3", "space_group": "Pnma", "property": "the gap and the moments in a hybrid functional", "method": {"name": "a hybrid functional, starting from the crystal as relaxed in r²SCAN+U (U = 2.5 eV on Fe)", "program": "dft", "settings": {"hybrid": "PBE0"}, "run_in": "PBE0", "as_run": ["The DFT code calculated the crystal as relaxed in r²SCAN+U, with no atom moved and in its magnetic order, in PBE0, which has 25% exact exchange at every range, with the rest of exchange and correlation from PBE."], "in_general": "Bands and any moments are made self-consistent in the hybrid from the ground state's magnetic order, with atoms held and without spin–orbit coupling. The less a crystal screens, the more exact exchange it needs. In our tests against 125 nonmagnetic solids' measured gaps, HSE06 was mostly nearer where PBE0 gave under 5 eV, which averaged 0.5 too wide. PBE0 was nearer above. Beyond 6.5 eV both fell short. The DFT code gives the levels and the moments, and our own scripts find the band edges among them."}, "notes": ["The DFT code calculated the crystal as relaxed in r²SCAN+U, with no atom moved and in its magnetic order, in PBE0, which has 25% exact exchange at every range, with the rest of exchange and correlation from PBE."], "values": {"band_gap_by_PBE0_in_eV": 4.41}, "structure": {"cell": {"a": 5.588, "b": 7.869, "c": 5.557}, "sites": [["La", "4c", 0.0328, 0.25, 0.4928], ["Fe", "4a", 0, 0, 0], ["O", "4c", 0.4838, 0.25, 0.5769], ["O", "8d", 0.2154, 0.541, 0.716]], "relaxed_in": "r²SCAN+U (U = 2.5 eV on Fe)", "starting_structure": "a measured one from the Crystallography Open Database"}, "notes_on_the_results": {"notes": ["Band gap (PBE0): 4.41 eV, direct, at the zone-boundary point k = (0, 0.5, 0.5). r²SCAN+U's own gap is 2.69 eV, and direct. Here k is in the reciprocal axes of the conventional cell.", "Moments in PBE0: Fe 3.98 (3.93 before) μB, with a net moment of 0.00 μB per formula unit."]}, "run_times": {"this_calculation": ["PBE0 single point with band energies (20 atoms, 36 k-points, bands at 8 k-points, spin-polarised): 2.7 min on 16 vCPUs (Intel Xeon)."]}}